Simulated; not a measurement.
{"formula": "Sn7GeO16", "space_group": "Immm", "property": "vacancy", "of": {"defect": "Sn vacancy", "site": ["Sn", "4j", 0.5, 0, 0.3765], "charge": 0}, "method": {"name": "r²SCAN supercell, relaxed in a fixed cell", "program": "dft", "known_error": "In 25 pure metals the vacancy's energy was 0.3 eV from the measured one on average and up to 1.1 eV off, and five vacancies other than O's in compounds with a gap were 0.2 to 1.1 eV too low; no alloy or metallic compound was checked, and of magnetic compounds only two oxides, whose O vacancies were 0.3 and 0.9 eV too high."}, "notes": ["Those differ slightly, which adds to the error of any difference between the runs, and can by itself fail a check.", "It is in a supercell of 120 atoms that repeats every 12.3 Å.", "In the compound the chemical potential of Sn is at most its element's, and wherever it is lower, the vacancy costs less by as much.", "Only the neutral defect was calculated, though in a crystal with a gap a charged one may cost less.", "An element's sites are numbered in the order in which the structure lists them.", "The values leave out spin–orbit coupling.", "The remaining notes are on the crystal's structure and ground state.", "The gap of an oxide of Zn, Cd, In or tetravalent Sn in r²SCAN is often half the real one."], "values": {"formation_energy_with_its_atom_put_in_its_element_eV": 12.09, "element_as": "grey Sn (space group Fd-3m)", "change_of_net_moment_muB": 0.0}, "structure": {"cell": {"a": 6.671, "b": 6.682, "c": 12.634}, "sites": [["Sn", "2a", 0, 0, 0], ["Sn", "4i", 0, 0, 0.2544], ["Sn", "4j", 0.5, 0, 0.1233], ["Sn", "4j", 0.5, 0, 0.3765], ["Ge", "2c", 0.5, 0.5, 0], ["O", "4e", 0.3035, 0, 0], ["O", "4f", 0.2051, 0.5, 0], ["O", "8l", 0, 0.1872, 0.3849], ["O", "8l", 0, 0.1944, 0.1268], ["O", "8m", 0.3064, 0, 0.2491]], "relaxed_in": "r²SCAN", "starting_structure": "an ordered model of a disordered alloy, made by putting other elements into a structure from the Materials Project or the Crystallography Open Database and relaxing it with the learned potential PET-OMat"}, "ground_state": {"method": "r²SCAN", "program": "dft", "energy_above_hull_meV_per_atom": 20, "magnetic_order": "none"}, "notes_on_the_results": {"notes": ["Of the sites that DFT relaxed, the cheapest is Sn4. With no atom moved, it would take 14.80 eV in a run without spin, and perhaps far less with spin.", "Relaxing moves the nearest atoms: 6 O by between 1.17 Å inwards and 0.17 Å outwards. That counts only the distance from the site, and the whole move is up to 1.97 Å. The distances that shorten by 0.4 Å or more, to under 3.6 Å, are 1 O–O from 3.17 to 1.38 Å, 1 O–O from 2.88 to 1.55 Å, 1 O–Sn from 4.90 to 2.98 Å, 1 O–Sn from 4.78 to 3.25 Å, 1 Ge–O from 3.77 to 3.10 Å, 1 O–O from 2.93 to 2.41 Å and 3 more, which may include new bonds.", "The crystal's gap in r²SCAN is 1.75 eV, and the vacancy leaves 4.0 electrons in it, about 0.5 eV above the valence band. Further filled levels lie up to about 0.3 eV above the valence band.", "A learned potential (PET-OMat) gave DFT its first guesses. It also pushed the atoms around this vacancy to look for other minima, and the lowest that it reached in that way led DFT to the form that counts. Such a search can miss a still lower one. 18 further starting structures for DFT, on three of the sites, had a new bond or two between the vacancy's anions. Those gave no clearly lower form. Also relaxed: Sn2 from a pushed guess, 0.01 eV higher (its largest move is O's 2.01 Å, its shortest new contact is O–O at 1.35 Å and its highest filled level lies about 0.5 eV above the valence band); Sn3 from a pushed guess, 0.20 eV higher (its largest move is O's 1.93 Å, its shortest new contact is O–O at 1.41 Å and its highest filled level lies about 0.6 eV above the valence band); Sn1 from a pushed guess, 0.20 eV higher (its largest move is O's 1.99 Å, its shortest new contact is O–O at 1.40 Å and its highest filled level lies about 0.6 eV above the valence band); Sn3 from a starting structure with bonded anions, 0.23 eV higher; Sn4 from a starting structure with bonded anions, 0.27 eV higher; Sn3 from a starting structure with bonded anions, 0.33 eV higher; Sn4 from a starting structure with bonded anions, 0.38 eV higher; Sn4 from a starting structure with bonded anions, 0.51 eV higher; Sn2 from a starting structure with bonded anions, 0.51 eV higher; Sn4 from its first guess, 0.71 eV higher; Sn2 from a starting structure with bonded anions, 0.78 eV higher; Sn2 from its first guess, 0.89 eV higher; and 8 more."]}, "run_times": {"this_property": ["The learned potential PET-OMat, relaxations of a supercell with a vacancy (119 atoms, 4 defect positions): 2.9 min on 16 vCPUs (AMD EPYC).", "r²SCAN relaxation in a fixed cell, 44 runs (4 k-points): from 27 s (119 atoms, 5 steps) to 4.9 min (119 atoms, spin-polarised, 18 steps) on 16 vCPUs (AMD EPYC), summing to 95 min.", "r²SCAN single point, 72 runs (119 atoms): from 27 s (4 k-points) to 4.0 min (4 k-points, spin-polarised) on 16 vCPUs (AMD EPYC), summing to 83 min.", "r²SCAN single point, 2 runs (24 atoms): 10 s (20 k-points) and 22 s (80 k-points) on 4 vCPUs (AMD EPYC).", "r²SCAN single point, 11 runs (119 atoms, 4 k-points, spin-polarised): 4.0 to 46 min each on 16 vCPUs (AMD EPYC), summing to 1.8 h.", "r²SCAN single point (119 atoms, 4 k-points, spin-polarised): 26 min on 32 vCPUs (Intel Xeon).", "r²SCAN single point, with its SCF unconverged (119 atoms, 4 k-points, spin-polarised): 13 min on 16 vCPUs (AMD EPYC).", "Together these used 95 vCPU-hours.", "Its runs, timed or not, include those on the perfect crystal, but not any shared ones behind its element's energy."]}}